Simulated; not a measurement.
{"property": "capture of carriers at a defect's level", "host": "wurtzite AlN", "formula": "AlN", "space_group": "P6_3mc", "defect": "Si on a site of Al next to Zr on a site of Al", "symbol": "Si_Al–Zr_Al", "level": "(-1/-2)", "series": ["Capture at the levels of Si_Al–Zr_Al in wurtzite AlN", "Capture at the (-1/-2) level of Si_Al in wurtzite AlN, alone and with a neighbouring defect", "Capture at the (-1/-2) level of Zr_Al in wurtzite AlN, alone and with a neighbouring defect"], "method": "Every value is calculated by DFT, and not measured, in our plane-wave PAW DFT code. Each is under its method's name: the screened hybrid HSE06; DD-r²SCAN, which is r²SCAN with a share of 1/ε∞ = 0.236 of unscreened exact exchange; the middle-range hybrid HISS; or plain r²SCAN, whose gap is too narrow. The cell has 160 sites, on r²SCAN's lattice, with one mean-value k-point and smooth cutoffs centred on 480 eV (HSE06 and HISS) and 510 eV (DD-r²SCAN and r²SCAN). Each charge's start came from a search of many sites, shapes and spins in r²SCAN and HSE06, on an earlier build. HSE06 relaxed those starts. To find two states that a downhill path joins, one charge's structure is then given the other charge and relaxed. Each method relaxed both states at those spins, and followed each along the line through the minima, with closed shells kept unpolarised. Lower electronic states were searched for at both minima's structures, and not at the other points. The points take a looser SCF tolerance than the default, which moved a test's energy by under 0.2 meV. Where the carrier leaves its orbital on the defect, the difference of the two curves is extended as a straight line. Levels have Kumagai and Oba's correction (Phys. Rev. B 89, 195205), and count from that method's own band edges. The ions beyond the cell are added, as a second vibration that a point charge displaces, to the relaxation energies, Huang–Rhys factors, light, barriers and cross-sections. Cross-sections follow Alkauskas, Yan and Van de Walle (Phys. Rev. B 90, 075202), on each method's anharmonic curves. All take HSE06's electron–phonon coupling with the bands within 26 meV of the edge, uncorrected for the cell's charge, and a point charge's Sommerfeld factor at HSE06's harmonic mean mass. That analysis is by our own code. There is no spin–orbit coupling, dispersion term, vibrational entropy or narrowing of the gap by vibrations.", "lab_check": {"result": "This kind missed most of the marks that were set before it was compared with measurements. Only its levels passed. The figures are HSE06's, mostly for Si, Ge and GaN, and no gate oxide or silicon nitride was checked.", "levels": "Passed in HSE06 and DD-r²SCAN, and missed in the other two. 55 of 57 were found, and missed by 0.13 eV on average (10% of the gap), and by up to 0.67. DD-r²SCAN's missed by 0.13, HISS's by 0.18 and r²SCAN's by 0.28. Differences within a host missed by 0.14 eV, which is 90% of their mean size, though those over 0.2 eV had the right sign in 93% of pairs. The only three in oxides (Ga₂O₃ and ZnO) were all about 0.4 eV too shallow (34 to 71% of their depth). HSE06's gaps of GaN and AlN are 8% too narrow, and the other hybrids' 5 to 16% too wide. Oxides' gaps may be further off.", "relaxation_energies": "Missed. 20 were too large by 0.17 eV on average (53% of the measured mean), as an offset and not a factor, and the other hybrids' were larger still. In GaN about 0.07 eV of that comes from how the measured ones are defined. Changes within a host were good to 28%, and those over 0.1 eV had the right sign in 96% of pairs. Ten phonon energies were 37% too low, largely as they leave out the ions beyond the cell.", "light": "Missed. All 16 energies were too low, by 0.45 eV on average (17%; DD-r²SCAN's missed by 12% and HISS's by 11%) and by up to 1.3 in ZnO, though changes over 0.2 eV within a host all had the right sign. Ten widths in GaN were within 11% on average, but their order was unreliable.", "cross_sections": "Missed badly. 30 of 44 got a value. The 16 that release under three times their relaxation energy were off by a median factor of 10, and by up to 10⁵. The other 14 were off by a median factor of about 6,000, and by up to 10¹⁰ or more, nearly all too low, as were all 7 at attractive centres.", "barriers": "Missed. The cross-sections' own had a value for only 11, which missed by 0.02 eV on average, or as much as their size. Of the 16 classical barriers on the curves, 8 were under 0.1 eV, and the rest were 0.12 to 2.3 eV. So a high barrier or a small cross-section here doesn't show that the real capture is slow."}, "known_error": "A random sample, of 69 levels of 25 defects, was repeated in HSE06 in a cell about twice as large, at one k-point. In gaps over 2 eV the levels moved by 0.3% of the gap on average, the relaxation energies by 1.5% of their mean and the barriers by 5% of theirs. In narrower gaps those were 1.3%, 7% and 27%, the last mostly in a few cases. Cross-sections typically moved under twofold, but at worst by over 10⁵ (in Ge). By the later, fuller set of those repeats, about one in nine distances between the minima, and one in seven Huang–Rhys factors, moved by 10% or more. Searching 26 crossings in all coordinates changed their barriers by about 20% of their mean, and lowered 5 by over 0.1 eV. In a small cell, VASP's HSE06 repeated 172 sums of the two relaxation energies to 0.3% of their mean in the wider gaps, and to 0.5% in the narrower. In one more it ended in another electronic state, and was 55% higher. A barrier that rests on an extended curve is rough. Searching 61 defects again, with three times the random moves, found a lower state at 7 of their 183 stable charges (4%).", "definitions": "Q is the mass-weighted distance along the straight line from the higher charge's minimum (x = 0) to the lower's (x = 1). A charge's relaxation energy is its energy at the other's structure above its own minimum. Its phonon energy is from the cell's curvature along Q about that minimum, and its Huang–Rhys factor counts the phonons in its relaxation. A barrier on the curves is the least classical energy at which the two states meet, with the carrier at its band's edge. Tunnelling or a crossing off the line can make a real activation energy far lower, and a repulsive centre's field adds to it. Marcus's is (released − λ)²/4λ, for the mean relaxation energy λ, where the two are within twofold. A capture is inverted if it releases more than the final charge's relaxation energy. Light's energies are vertical ones, between the level and that band's edge. They're given where they lie in the gap and both charges keep the carrier on the defect, and don't show that it glows. A width is at half height, for a Gaussian. It takes one vibration along the line for all those in the cell, and so is narrower than they would give wherever soft and stiff ones both take part. A cross-section is for direct capture by many phonons alone, into one final structure, and is the coefficient over √(3kT/m), with the density-of-states mass. It leaves out capture through excited or hydrogen-like states, other vibrations, Auger capture and light, so a real one can be far larger. The carrier is taken to be in its band, though many oxides trap holes by themselves. A host's atom between the sites, with an empty site beside it, has sometimes just swung aside by about 1 Å, with its bonds whole. A small v is a vacancy.", "band_gap_eV": {"HSE06": 5.59, "DD-r²SCAN": 6.65, "HISS": 6.62, "r²SCAN": 4.91}, "level_above_valence_band_eV": {"HSE06": 5.32, "DD-r²SCAN": 5.95, "HISS": 5.95, "r²SCAN": 4.78}, "distance_between_the_minima_u½Å": {"HSE06": 1.05, "DD-r²SCAN": 1.05, "HISS": 1.06, "r²SCAN": 1.02}, "longest_move_of_an_atom_Å": {"HSE06": 0.07, "DD-r²SCAN": 0.07, "HISS": 0.07, "r²SCAN": 0.07}, "part_of_each_relaxation_energy_from_ions_beyond_the_cell_eV": 0.2, "states": [{"charge": -1, "net_spin_μB": 1, "structure_in_HSE06": "One Zr lies 0.43 Å from a 4-fold site of Al, with 5 N at 2.01 to 2.86 Å and 1 Si at 2.58 Å. One N lies between the sites, with 3 Al at 1.78 to 1.95 Å and 1 Zr at 2.01 Å. One Si lies on a 4-fold site of Al, with 3 N at 1.86 Å and 1 Zr at 2.58 Å. A 4-fold site of N is empty, 1.56 Å from the Zr, 1.01 Å from the N and 1.91 Å from the Si.", "relaxation_energy_eV": {"HSE06": 0.68, "DD-r²SCAN": 0.72, "HISS": 0.73, "r²SCAN": 0.67}, "phonon_energy_meV": {"HSE06": 60, "DD-r²SCAN": 62, "HISS": 62, "r²SCAN": 61}, "Huang_Rhys_factor": {"HSE06": 9.8, "DD-r²SCAN": 10.0, "HISS": 10.0, "r²SCAN": 9.5}}, {"charge": -2, "net_spin_μB": 0, "structure_in_HSE06": "One Zr lies 0.48 Å from a 4-fold site of Al, with 5 N at 2.01 to 2.84 Å and 1 Si at 2.47 Å. One N lies between the sites, with 3 Al at 1.77 to 1.93 Å and 1 Zr at 2.01 Å. One Si lies on a 4-fold site of Al, with 3 N at 1.88 to 1.92 Å and 1 Zr at 2.47 Å. A 4-fold site of N is empty, 1.53 Å from the Zr, 1.02 Å from the N and 1.87 Å from the Si.", "relaxation_energy_eV": {"HSE06": 0.65, "DD-r²SCAN": 0.68, "HISS": 0.7, "r²SCAN": 0.63}, "phonon_energy_meV": {"HSE06": 60, "DD-r²SCAN": 62, "HISS": 62, "r²SCAN": 60}, "Huang_Rhys_factor": {"HSE06": 9.2, "DD-r²SCAN": 9.6, "HISS": 9.7, "r²SCAN": 8.9}}], "electron_capture": {"reaction": "Si_Al–Zr_Al(-1) + e⁻ → Si_Al–Zr_Al(-2)", "centre": "repulsive", "energy_released_eV": {"HSE06": 0.28, "DD-r²SCAN": 0.7, "HISS": 0.67, "r²SCAN": 0.12}, "barrier_on_the_curves_eV": {"HSE06": 0.06, "DD-r²SCAN": 0.0, "HISS": 0.0}, "Marcus's_barrier_eV": {"HSE06": 0.06, "DD-r²SCAN": 0.0, "HISS": 0.0, "r²SCAN": 0.11}, "absorbed_light_that_frees_the_carrier_eV": {"HSE06": 0.96, "DD-r²SCAN": 1.41, "HISS": 1.4, "r²SCAN": 0.79}, "doubts_on_the_cross_section": "With the coupling at Si_Al–Zr_Al(-1) instead, HSE06 gives 4.9e-20 cm².", "direct_multiphonon_cross_section_at_300_K_cm²": {"HSE06": 3.9e-21, "DD-r²SCAN": 2.3e-20, "HISS": 2.3e-20, "r²SCAN": 5.8e-22}, "its_range_among_the_hybrids_in_decades": 0.8, "in_HSE06": {"coupling_eV_per_u½Å": 0.0015, "coupling_taken_at": "Si_Al–Zr_Al(-2)", "Sommerfeld_factor_at_300_K": 0.0077, "coefficient_at_300_K_cm³_per_s": 8.3e-14, "cross_section_cm²": {"150 K": 8.7e-22, "450 K": 8.1e-21}, "its_activation_energy_near_300_K_eV": 0.05}}, "hole_capture": {"reaction": "Si_Al–Zr_Al(-2) + h⁺ → Si_Al–Zr_Al(-1)", "centre": "attractive", "energy_released_eV": {"HSE06": 5.32, "DD-r²SCAN": 5.95, "HISS": 5.95, "r²SCAN": 4.78}, "barrier_on_the_curves_eV": {"HSE06": "over 2.5", "DD-r²SCAN": "over 2.5", "HISS": "over 2.5", "r²SCAN": "over 2.5"}, "Marcus's_barrier_eV": {"HSE06": "over 2.5", "DD-r²SCAN": "over 2.5", "HISS": "over 2.5", "r²SCAN": "over 2.5"}, "emitted_light_eV": {"HSE06": 4.64, "DD-r²SCAN": 5.23, "HISS": 5.22, "r²SCAN": 4.11}, "its_width_at_0_K_eV": {"HSE06": 0.54, "DD-r²SCAN": 0.56, "HISS": 0.56, "r²SCAN": 0.54}, "absorbed_light_that_frees_the_carrier_eV": {"DD-r²SCAN": 6.63}, "doubts_on_the_cross_section": "In HSE06 the capture releases over three times its relaxation energy, where one vibration gives far too little, and other routes usually take over. An attractive centre often captures much faster through its hydrogen-like states.", "direct_multiphonon_cross_section_at_300_K_cm²": {"HSE06": "under 1e-24", "DD-r²SCAN": "under 1e-24", "HISS": "under 1e-24", "r²SCAN": "under 1e-24"}, "in_HSE06": {"coupling_eV_per_u½Å": 0.0047, "coupling_taken_at": "Si_Al–Zr_Al(-1)", "Sommerfeld_factor_at_300_K": 32.0}}, "agreement_between_methods": {"the_level_lies": {"in the gap's upper half": "HSE06, DD-r²SCAN, HISS and r²SCAN"}, "the_lower_barrier_on_the_curves_is": {"the electron's": "HSE06, DD-r²SCAN, HISS and r²SCAN"}, "the_electron's_capture_is": {"not inverted": "HSE06, HISS and r²SCAN", "inverted": "DD-r²SCAN"}, "the_hole's_capture_is": {"inverted": "HSE06, DD-r²SCAN, HISS and r²SCAN"}, "range_of_λ_among_the_hybrids_as_percent_of_its_mean": 7}, "atoms_in_HSE06": {"orbital_that_takes_the_carrier": "By Löwdin's projections at x = 0.5 and one k-point, which can make like atoms differ, it has 51% on Zr1 (mostly d) and 11% on Si1 (mostly p), and 2% on the half of the atoms that is furthest from the defect.", "bonds_and_near_distances_that_change_most_Å_from_-1_to_-2": ["Zr1–Si1 2.582 → 2.474", "N7–Zr1 2.353 → 2.436", "N4–Si1 1.858 → 1.915", "N3–Si1 1.858 → 1.914", "N9–Al5 1.915 → 1.958", "N8–Al4 1.911 → 1.951"], "columns": "atom | place at x = 0, in Å from the defect's middle | move to x = 1, in Å | moments at x = 0 and 1, in μB | Bader charges likewise", "nearest_atoms": ["Zr1 | -1.05 -0.61 0.43 | 0.02 0.01 -0.05 | 0.46 0.00 | 1.97 1.76", "N1 | 0.58 0.34 1.12 | 0.00 0.00 0.01 | 0.00 0.00 | -2.28 -2.29", "Si1 | 0.18 0.10 -1.73 | -0.03 -0.02 0.04 | 0.11 0.00 | 1.64 1.29", "Al1 | 1.98 -0.75 0.95 | -0.02 -0.01 -0.01 | 0.01 0.00 | 2.48 2.48", "Al2 | 0.34 2.10 0.95 | -0.02 -0.01 -0.01 | 0.01 0.00 | 2.48 2.48", "N2 | -1.32 -0.76 -2.41 | -0.02 -0.01 -0.03 | 0.04 0.00 | -2.48 -2.50", "N3 | 1.75 -0.67 -2.35 | 0.03 0.02 -0.03 | 0.02 0.00 | -2.47 -2.47", "N4 | 0.30 1.85 -2.35 | 0.03 0.01 -0.03 | 0.02 0.00 | -2.47 -2.47", "Al3 | 0.34 0.20 3.06 | -0.01 0.00 0.00 | 0.00 0.00 | 2.50 2.50", "N5 | -2.97 0.26 0.11 | -0.03 0.00 0.02 | 0.03 0.00 | -2.36 -2.39", "N6 | -1.26 -2.71 0.11 | -0.02 -0.03 0.01 | 0.03 0.00 | -2.36 -2.39", "N7 | -1.29 -0.75 2.77 | 0.00 0.00 0.04 | 0.01 0.00 | -2.37 -2.39", "Al4 | -1.25 2.79 -1.68 | 0.02 -0.06 0.02 | 0.02 0.00 | 2.48 2.47", "Al5 | 1.79 -2.48 -1.68 | -0.04 0.05 0.02 | 0.02 0.00 | 2.48 2.47", "N8 | -1.24 4.60 -2.28 | 0.00 -0.02 0.01 | 0.00 0.00 | -2.48 -2.48", "N9 | 3.35 -3.39 -2.29 | -0.01 0.01 0.01 | 0.00 0.00 | -2.48 -2.48"]}, "curves_in_HSE06": {"columns": "x | Q in u½Å | the cell's energy in eV above its own minimum, of Si_Al–Zr_Al(-1) | of Si_Al–Zr_Al(-2). Brackets mark a point that the curve leaves out, as one charge's electrons are changing their state there or before it, and a dash one that wasn't obtained.", "points": ["-2.41 | -2.52 | 2.589 | (4.209)", "-1.75 | -1.83 | 1.393 | (2.977)", "-1.14 | -1.19 | 0.595 | 1.897", "-0.54 | -0.57 | 0.137 | 1.029", "0.00 | 0.00 | 0.000 | 0.445", "0.25 | 0.26 | 0.030 | 0.253", "0.50 | 0.52 | 0.119 | 0.114", "0.75 | 0.79 | 0.270 | 0.029", "1.00 | 1.05 | 0.482 | 0.000", "1.55 | 1.63 | 1.173 | 0.145", "2.12 | 2.22 | 2.207 | 0.607", "2.69 | 2.82 | 3.582 | 1.407", "3.28 | 3.44 | 5.368 | 2.607"]}, "host_crystal": {"primitive_cell_Å": ["3.1071 0.0000 0.0000", "-1.5536 2.6908 0.0000", "0.0000 0.0000 4.9789"], "supercell_matrix": [[-4, 0, 0], [1, -2, 2], [2, 5, 0]], "nearest_image_Å": 12.4, "means_over_directions_in_r²SCAN": {"optical_permittivity": 4.24, "static_permittivity": 8.23, "mean_longitudinal_optical_phonon_meV": 113}, "masses_of_one_band_and_valley_in_HSE06": {"electron": {"density_of_states": 0.3, "harmonic_mean": 0.3}, "hole": {"density_of_states": 1.6, "harmonic_mean": 0.64}}}, "run_times": ["HSE06 relaxation and search for lower electronic states in our DFT code, 3 runs (160 atoms): 22 to 32 s each on one H100.", "HSE06 in our DFT code: both charges' relaxations, the points of both curves, and the searches for lower electronic states (160 atoms): 142 s on one H100.", "HSE06 relaxation of the perfect supercell, and band edges in the primitive cell, in our DFT code (160 atoms): 16 s on one H200.", "HSE06 electron–phonon couplings with the band edges in our DFT code (160 atoms): 101 s on one H100.", "DD-r²SCAN in our DFT code: both charges' relaxations, the points of both curves, and the searches for lower electronic states (160 atoms): 148 s on one H100.", "DD-r²SCAN relaxation of the perfect supercell, and band edges in the primitive cell, in our DFT code (160 atoms): 17 s on one H200.", "HISS in our DFT code: both charges' relaxations, the points of both curves, and the searches for lower electronic states (160 atoms): 171 s on one H100.", "HISS relaxation of the perfect supercell, and band edges in the primitive cell, in our DFT code (160 atoms): 34 s on one H200.", "r²SCAN in our DFT code: both charges' relaxations, the points of both curves, and the searches for lower electronic states (160 atoms): 617 s on 32 vCPUs (AMD EPYC 9755).", "r²SCAN relaxation of the perfect supercell, and band edges in the primitive cell, in our DFT code (160 atoms): 12 s on one H200."]}